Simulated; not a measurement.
{"step": "a step that breaks Zr42–H286, Hf47–H286 and Al192–O253 and forms Zr42–H287, Hf48–O96 and O94–H286, which the search gave in place of the O vacancy + H₂ → 2 H on its cations", "site": "a vacancy of O", "place": "2.1 Å into the orthorhombic Hf₀.₅Zr₀.₅O₂ from interface 1, orthorhombic Hf₀.₅Zr₀.₅O₂(100) under amorphous Al₂O₃", "stack": "orthorhombic Hf₀.₅Zr₀.₅O₂(100) on amorphous Al₂O₃", "model": "The clean cell has 285 atoms and is 11.3 × 11.3 Å in the plane. It repeats 13 Å of orthorhombic Hf₀.₅Zr₀.₅O₂ and 11 Å of amorphous Al₂O₃, with no vacuum. The periodic stack has 13 Å of orthorhombic Hf₀.₅Zr₀.₅O₂(100), at its own lattice, and 11 Å of amorphous Al₂O₃, with two abrupt interfaces and no hydrogen. The crystal's longest axis is normal to the interfaces, so it is polarised along them, and not across them. The glass was melted and quenched between the crystal's faces, with springs to keep the crystal whole, on the learned potential NEP89, and then annealed on the learned potential PET-MAD, while a restraint kept the layers from polarising along the normal. This one was chosen from 8 that r²SCAN relaxed, by their energies, gaps, built-in fields and odd coordinations. It was made with Hf, of which Zr then replaced half, in an ordered pattern. r²SCAN aged it by keeping whichever of 322 local disturbances lowered it, and relaxed its atoms and its period. The disorder of so small a cell leaves a built-in field of about 0.3 V/nm in the orthorhombic Hf₀.₅Zr₀.₅O₂, in r²SCAN. It is one model of many possible local structures.", "method": "Plane-wave PAW DFT in our DFT code, with waves that fade out about a cutoff of 510 eV and end at 561, the one k-point (¼, ¼, ¼) and 0.01 eV of Gaussian smearing. A model of springs sketched routes for this step, with its possible partners and the sides from which they meet. PET-MAD and another learned potential followed those, and proposed 1 route. The meta-GGA r²SCAN took a single point at each one's top, and relaxed the ends of each, with all atoms free in a fixed lattice. It ran a climbing-image nudged elastic band of five inner images on 1 of them. The values in the screened hybrid HSE06, the double range-separated hybrid HISS, r²SCAN+rVV10 and the GGA RPBE are single points on r²SCAN's structures. The periodic images of each stage's fitted dipole are removed by this study's own model of layered dielectrics. Every functional's start, top and end were solved with a search for lower electronic states. This is one step at one site of one model, and another mechanism can be lower. The energies have no vibrations, tunnelling or temperature.", "known_errors": "Against 10 measured activation energies of H₂'s reaction with dangling bonds and of the H's loss, with zero-point terms, HSE06 was 0.35 eV off on average (16% of their size). That missed our marks, but beat predicting no change between like cases. The others' mean misses were: HISS 0.36 eV (17%), r²SCAN 0.39 eV (18%). At the Si and Ge of a channel, its barriers counted from H₂ in the gas were on average 0.33 eV too low (21%), and its energies to free an H atom 0.48 eV too high (18%). Some of the measured barriers count from H₂ dissolved in the oxide, which could move that first error by 0.1 eV (6%) either way. Those are all in Si, SiGe, SiC or SiO₂, and no other material's, passivant's or step's energy was checked. In 162 cases drawn at random, a wider search from another seed found a top over 0.1 eV lower in r²SCAN for 11, by up to 1.05 eV (65% of its barrier). In 124 cases, VASP's r²SCAN barrier on the same structures differed by 0.01 eV on average (0.9%). A site alone was relaxed once from the clean stack's structure, with no search for lower forms. ", "notes": ["The path was begun for the named step, so a more direct one between these ends can be much lower.", "In r²SCAN the step between the relaxed ends differs from its name, as H286–H287 is parted at both ends and O94–H286 also forms.", "The hybrids' values are single points on r²SCAN's path.", "In HSE06, HISS, r²SCAN, r²SCAN+rVV10 and RPBE the top has two electrons in the stack's own bands, or on atoms further from the site. Its energy then may depend on this thin cell, so no barrier or reaction energy uses it.", "In HSE06, HISS, r²SCAN, r²SCAN+rVV10 and RPBE the end has two electrons in the stack's own bands, or on atoms further from the site. Its energy then may depend on this thin cell, so no barrier or reaction energy uses it."], "conventions": "The reaction energy is the end's less the start's. Each is this route's own local minimum, with the reactants or the products side by side, and their lowest form can lie well under it. Atoms keep their numbers in the clean stack, but for added ones and the site's own H, which follow those, and z runs across the layers. Each near atom is given in one periodic image, so a bond may cross the cell's edge. An IAO charge is an atom's charge in our DFT code's intrinsic atomic orbitals.", "bonds_in_r²SCAN": {"broken": ["Zr42–H286", "Hf47–H286", "Al192–O253"], "formed": ["Zr42–H287", "Hf48–O96", "O94–H286"]}, "eV over the neutral site alone and H₂ in the gas": {"start": {"HSE06": -0.81, "HISS": -0.96, "r²SCAN": -0.88, "r²SCAN+rVV10": -0.97, "RPBE": -0.29}}, "paths": {"r²SCAN": {"distance_along_it_angstrom": [0.0, 1.04, 2.12, 3.15, 4.24, 5.19, 6.14], "uncorrected_energy_eV": [0.0, 0.27, 2.86, 2.85, 3.41, 3.01, 2.52], "lengths_angstrom": {"Hf38–H286": [3.74, 3.37, 2.61, 2.65, 2.67, 2.52, 2.87], "Zr42–H286": [1.95, 1.93, 2.15, 2.25, 2.05, 2.3, 2.66], "Zr42–H287": [2.43, 2.6, 2.44, 2.3, 2.16, 2.15, 2.12], "Hf47–H286": [1.87, 1.93, 2.29, 2.37, 2.98, 3.74, 4.63], "Hf47–H287": [2.1, 2.21, 2.39, 2.24, 2.24, 2.09, 2.08], "Hf48–O96": [3.18, 3.24, 3.11, 2.48, 2.45, 2.43, 2.45], "O94–H286": [2.72, 2.43, 2.37, 2.22, 1.24, 0.97, 0.97], "Al192–O253": [2.18, 2.61, 2.66, 2.66, 2.67, 2.69, 2.69], "H286–H287": [1.84, 1.78, 0.89, 0.77, 0.99, 1.87, 2.75]}}}, "hydrogen's_vibrations_in_r²SCAN": {"moving_atoms_with_all_others_held": ["H286", "H287"], "harmonic_modes_per_cm": {"start": [715, 770, 897, 1180, 1648, 1904], "top": ["626i", 598, 1032, 1218, 1773, 1813], "end": [785, 841, 903, 937, 1414, 3499]}, "zero_point_energy_to_add_eV": {"barrier": {"H": -0.042, "D": -0.03}, "reverse_barrier": {"H": -0.121, "D": -0.085}, "reaction_energy": {"H": 0.078, "D": 0.055}}}, "electrons_in_HSE06": {"gap of orthorhombic Hf₀.₅Zr₀.₅O₂, eV": 5.57, "start": {"iao_charges": {"H286": -0.25, "H287": -0.3, "Hf47": 1.41, "Zr42": 1.56, "Hf38": 1.48}, "localised orbitals over the valence edge of orthorhombic Hf₀.₅Zr₀.₅O₂": [{"eV": 1.21, "spin": "both", "filling": 1.0, "largest_shares": {"H287": 0.24, "H286": 0.23, "O227": 0.12, "O137": 0.05}}]}, "top": {"iao_charges": {"H286": 0.22, "H287": -0.23, "Hf47": 1.54, "Zr42": 1.56, "Hf38": 1.54}}, "end": {"iao_charges": {"H286": 0.36, "H287": -0.36, "Hf47": 1.53, "Zr42": 1.58, "Hf38": 1.53}}}, "ends_in_r²SCAN": {"start": [{"atom": "H286", "bonds_angstrom": {"Hf47": 1.87, "Zr42": 1.947}, "bond_angles_degrees": [144.7]}, {"atom": "H287", "bonds_angstrom": {"Hf38": 1.957, "Hf47": 2.096}, "bond_angles_degrees": [143.3]}, {"atom": "Hf47", "bonds_angstrom": {"H286": 1.87, "O137": 2.037, "O274": 2.077, "H287": 2.096, "O120": 2.104, "O110": 2.206, "O253": 2.23, "O261": 2.293}}, {"atom": "Zr42", "bonds_angstrom": {"H286": 1.947, "O131": 2.068, "O94": 2.105, "O149": 2.122, "O107": 2.228, "O227": 2.279, "O114": 2.288}}, {"atom": "Hf38", "bonds_angstrom": {"H287": 1.957, "O82": 2.004, "O80": 2.084, "O99": 2.106, "O107": 2.147, "O70": 2.261, "O115": 2.327}}], "end": [{"atom": "H286", "bonds_angstrom": {"O94": 0.972}}, {"atom": "H287", "bonds_angstrom": {"Hf47": 2.077, "Zr42": 2.117, "Hf38": 2.45}, "bond_angles_degrees": [106.5, 121.7, 129.5]}, {"atom": "Hf47", "bonds_angstrom": {"O274": 2.04, "O137": 2.052, "H287": 2.077, "O120": 2.089, "O253": 2.113, "O110": 2.172, "O261": 2.216}}, {"atom": "Zr42", "bonds_angstrom": {"O131": 2.027, "O114": 2.088, "O227": 2.101, "H287": 2.117, "O149": 2.156, "O107": 2.214, "O94": 2.285}}, {"atom": "Hf38", "bonds_angstrom": {"O82": 2.02, "O80": 2.041, "O99": 2.058, "O107": 2.13, "O70": 2.222, "O115": 2.296, "H287": 2.45}}]}, "near_atoms_in_r²SCAN_angstrom": {"start": {"H287": [-0.35, -0.48, -0.29], "H286": [0.77, 0.19, 1.0], "Zr42": [-0.4, 1.72, 0.72], "O94": [0.73, 1.99, -1.04], "Hf47": [0.89, -1.67, 0.9], "O137": [-1.06, -2.14, 1.24], "O107": [-2.12, 1.17, -0.58], "Hf38": [-1.63, -0.54, -1.77], "O110": [2.29, -0.96, -0.65], "O82": [0.19, -0.56, -2.6], "O227": [1.54, 1.86, 1.91], "O149": [-1.62, 0.57, 2.01], "O253": [0.47, -1.06, 3.01], "Zr31": [1.93, 0.63, -2.0], "O99": [-1.65, -2.59, -1.27], "Al180": [-1.36, -1.26, 2.84], "O120": [1.08, -3.2, -0.53], "Al200": [1.64, 0.41, 3.04], "O261": [2.71, -0.94, 2.09], "O115": [-3.47, -1.03, -0.43], "O114": [-1.17, 3.59, -0.35], "O70": [-1.94, 1.09, -3.3], "O131": [-0.9, 3.13, 2.15], "O274": [1.36, -3.36, 2.02], "O57": [1.35, 1.73, -3.76], "Hf37": [0.68, 4.07, -1.62], "O80": [-3.11, -1.16, -3.1], "O76": [-0.77, 3.38, -3.02], "O60": [-0.9, -2.81, -3.82], "Al192": [0.7, -3.12, 3.67], "Zr22": [-0.46, 1.81, -4.68], "Hf48": [-1.6, 4.98, 1.13], "O96": [-3.7, 4.22, -1.13]}, "top, those over 0.1 Å from the start": {"H287": [0.0, 0.0, 0.0], "H286": [0.35, 0.71, -0.58], "Zr42": [-0.46, 1.93, 0.85], "O94": [0.7, 1.8, -1.05], "Hf47": [1.03, -1.73, 0.98], "O137": [-1.01, -1.88, 1.12], "Hf38": [-1.7, -0.48, -1.81], "O227": [1.47, 1.62, 1.66], "O149": [-1.71, 0.77, 2.15], "O253": [0.47, -0.78, 2.79], "Zr31": [2.07, 0.6, -2.09], "O99": [-1.61, -2.48, -1.28], "Al180": [-1.31, -1.16, 2.79], "Al200": [1.74, 0.48, 3.04], "O114": [-1.02, 3.56, -0.25], "O131": [-0.81, 3.28, 2.28], "Al192": [0.69, -3.28, 3.71], "Hf48": [-1.74, 5.04, 1.04], "O96": [-3.26, 4.52, -0.81]}, "end, those over 0.1 Å from the start": {"H287": [-0.07, -0.11, 0.05], "H286": [-0.05, 1.88, -1.85], "Zr42": [-0.45, 1.84, 0.79], "O94": [0.67, 1.95, -1.2], "O137": [-1.04, -2.02, 1.2], "O227": [1.48, 1.61, 1.6], "O149": [-1.73, 0.73, 2.12], "O253": [0.45, -0.78, 2.78], "Zr31": [2.08, 0.55, -2.07], "O99": [-1.6, -2.49, -1.25], "Al200": [1.74, 0.48, 3.01], "O114": [-1.0, 3.55, -0.28], "O131": [-0.82, 3.21, 2.23], "Hf37": [0.65, 4.19, -1.67], "Al192": [0.69, -3.29, 3.7], "Hf48": [-1.72, 5.0, 1.02], "O96": [-3.26, 4.51, -0.81]}}, "run_times": ["r²SCAN relaxation in our DFT code (285 atoms): 179 s on 16 vCPUs (AMD EPYC).", "r²SCAN single point with a search for lower states in our DFT code, 5 runs (284 to 286 atoms): 280 to 2,531 s each on 16 vCPUs (AMD EPYC, Intel Xeon).", "sketches of the reaction's routes from a model of springs: 4 s on 2 vCPUs (AMD EPYC).", "searches for saddles and their ends with a learned potential, and not DFT (286 atoms): 15 s on one shared H100.", "search of the reaction's routes with the learned potential PET-MAD (286 atoms): 1,041 s on 16 vCPUs (AMD EPYC).", "r²SCAN single point in our DFT code (286 atoms): 93 s on 16 vCPUs (Intel Xeon).", "r²SCAN relaxation of a reaction's end in our DFT code, 3 runs (284 to 286 atoms): 112 to 449 s each on 16 vCPUs (AMD EPYC, Intel Xeon).", "r²SCAN elastic band in our DFT code (286 atoms): 4,944 s on 16 vCPUs (Intel Xeon).", "HSE06 single point with a search for lower states in our DFT code, 4 runs (284 to 286 atoms): 1,064 to 1,811 s each on 32 vCPUs (AMD EPYC).", "HSE06 single point with a search for lower states in our DFT code (285 atoms): 53 s on one H100.", "HISS single point with a search for lower states in our DFT code, 4 runs (284 to 286 atoms): 2,049 to 2,280 s each on 32 vCPUs (AMD EPYC, Intel Xeon).", "HISS single point with a search for lower states in our DFT code (285 atoms): 71 s on one H100.", "RPBE single point with a search for lower states in our DFT code, 5 runs (284 to 286 atoms): 213 to 887 s each on 16 vCPUs (AMD EPYC, Intel Xeon).", "r²SCAN+rVV10 single point with a search for lower states in our DFT code, 5 runs (284 to 286 atoms): 176 to 779 s each on 16 vCPUs (AMD EPYC, Intel Xeon).", "r²SCAN displacements of hydrogen in our DFT code, 3 runs (286 atoms): 388 to 666 s each on 16 vCPUs (AMD EPYC, Intel Xeon 6975P-C)."]}